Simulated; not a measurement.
{"material": "amorphous SiO₂/largely crystalline HfO₂ with an oxide layer of 75% P and 25% Ta", "family": "dipole layers between amorphous silica and largely crystalline hafnia", "design": {"dopant": "Ta", "codopant": "P", "share": 75}, "added_cations_1e14_per_cm2": {"P": 5.44, "Ta": 1.81}, "method": "Learned potentials made this structure. NEP89 quenched the two films, and PET-MAD relaxed them, and then, with every mass set to 25 u, melted the middle of the stack at 5000 K, held it at 3200 K for 4.5 ps, cooled it to 1400 K in 9 ps and then to 100 K, and relaxed it. r²SCAN at 500 eV (PAW, Γ point, dipole correction) then relaxed it for up to 12 steps, towards 0.12 eV/Å. Atoms tagged 0 stayed where the potentials put them, and those tagged 2 moved as one body. The undoped stacks' and crystalline oxides' values were calculated beforehand in the DFT code, with the same PAW files. A threshold shift is the vacuum step of a blank, which is the same stack with a layer of HfO₂, less this stack's. In trials with P alone, no chain of bonds joined the silica to the hafnia in 3 of 16 cells. The shift of such a cell is that of two separate faces with the oxide between them, and not of a bonded gate stack.", "check_against_measurements": "This method missed its check: for six elements, differences between mean shifts were 0.32 V off, where 0.25 was allowed and predicting no change gives 0.44. That supports a large change's direction, and not its size. The other quantities are unchecked.", "limits": "There is no silicon channel, gate metal or fixed charge, and the layer was put at the interface by hand. The potentials have no explicit long-range electrostatics. PET-MAD's energies favour large dipoles more than r²SCAN's do, so it probably exaggerates differences between layers. The slab's free faces can set its gap. The melt's height is fixed by an assumed volume for each oxide, which the added thickness mostly repeats.", "note": "This is one small glass. Its step scatters from glass to glass by 0.6 to 1.2 V, depending on the layer, so only the mean of many is a prediction. A state's shares are as the DFT code divides it among the atoms, and another division would give other shares.", "zero_of_the_shifts": "The blank only adds HfO₂ to HfO₂, which should shift nothing, yet its vacuum step lies 0.26 ± 0.05 V from that of the stack with no layer, for an unknown cause. So the zero of these shifts is unsure by about that much, and those from the blank were mostly more negative than the measured ones.", "r2SCAN": {"vacuum_step_hafnia_less_silica_eV": -1.221, "slab_gap_eV": 4.072, "highest_filled_state_shares": {"O": 0.96, "Si": 0.0, "Hf": 0.04, "P": 0.0, "Ta": 0.0}, "lowest_empty_state_shares": {"O": 0.36, "Si": 0.0, "Hf": 0.18, "P": 0.01, "Ta": 0.45}, "threshold_shift_V": -0.35, "largest_force_left_eV_per_angstrom": 0.093, "dopants": {"P": {"effective_coordination_number": 3.94, "oxygen_bond_angstrom": 1.535, "share_of_its_oxygens_on_Si": 0.13, "share_of_its_oxygens_on_Hf": 0.65}, "Ta": {"effective_coordination_number": 4.95, "oxygen_bond_angstrom": 1.95, "share_of_its_oxygens_on_Si": 0.09, "share_of_its_oxygens_on_Hf": 0.64}}, "Si_O_Si_bridges": 45, "oxygens_on_one_Si": 6, "O_O_bonds": 0}, "structure_from_the_learned_potentials": {"cell_angstrom": [10.5, 10.5, 30.0], "elements": "O Si Si O O Si Si O O Si O O O O O O Si Si O O O O O Si O O O O O Si O O Si Si Si O O O O O Si O Si O O Si O Si O O O O O O Si Si Si O Si O Si O O O O O Si Si Si O O O O O O O Hf O O Hf Hf O Hf O Hf O O Hf O O O Hf O O Hf O Hf O O Hf O O O O Hf O O O Hf Hf O O O Hf O Hf O Hf O O O Hf O Hf O Hf O O O Hf O O Hf O O Hf O Hf O O O Hf O O O O O O O O O P O O P O O Ta O O O O O P O O O P O P Ta P", "tags": "0111011010010010000011001111000001011000110100110100011000110100110110001221211212112121121222211112112222122112222121112112211212111221221121221111111111111111111111111111", "positions_angstrom": [[3.617, 1.126, 7.281], [10.456, 1.893, 11.43], [7.592, 2.287, 10.908], [7.94, 0.937, 10.061], [2.63, 7.328, 5.454], [6.862, 5.902, 11.567], [3.112, 1.831, 11.364], [6.095, 4.151, 5.691], [7.146, 7.234, 12.471], [1.507, 3.139, 6.077], [9.418, 0.23, 5.908], [1.83, 7.917, 9.971], [2.141, 4.634, 5.838], [0.182, 6.115, 5.9], [6.427, 3.005, 9.996], [10.441, 2.784, 5.744], [6.279, 2.517, 5.881], [1.749, 6.162, 6.23], [7.219, 9.412, 6.76], [8.988, 1.961, 7.831], [3.836, 0.431, 11.89], [9.127, 2.906, 11.179], [2.459, 2.173, 5.18], [8.832, 9.543, 6.86], [6.38, 4.619, 12.352], [4.325, 8.514, 10.939], [8.424, 8.174, 10.423], [8.596, 9.366, 12.876], [9.32, 8.074, 6.464], [2.61, 7.685, 8.55], [4.846, 8.746, 6.221], [6.202, 2.205, 7.48], [6.778, 5.261, 6.682], [7.661, 8.644, 11.812], [9.443, 6.507, 6.836], [0.021, 1.109, 9.993], [6.736, 2.097, 12.294], [1.699, 2.822, 7.672], [9.465, 6.393, 8.467], [7.808, 2.2, 5.43], [9.486, 10.417, 13.701], [5.714, 6.305, 10.532], [3.26, 8.761, 5.997], [10.465, 6.689, 10.952], [5.09, 1.649, 5.165], [9.194, 1.832, 6.206], [2.999, 1.618, 9.766], [4.858, 9.669, 11.97], [9.324, 9.931, 8.359], [8.178, 5.587, 10.663], [3.969, 6.852, 8.863], [2.619, 8.9, 7.475], [6.53, 4.688, 8.181], [9.911, 1.117, 12.731], [5.591, 3.232, 12.665], [3.077, 2.262, 8.308], [6.088, 8.315, 7.127], [6.265, 6.781, 6.637], [9.115, 6.732, 10.026], [1.552, 2.183, 11.799], [3.602, 1.123, 5.65], [4.166, 2.979, 11.844], [8.343, 5.433, 6.337], [1.749, 6.509, 7.838], [6.428, 9.681, 11.533], [7.82, 9.73, 17.468], [5.746, 3.326, 8.558], [9.212, 0.882, 9.05], [5.051, 7.55, 9.827], [5.972, 8.356, 8.76], [3.092, 10.142, 5.147], [4.138, 3.494, 8.408], [6.378, 7.115, 18.456], [0.216, 7.821, 22.829], [0.264, 9.572, 24.784], [8.802, 7.053, 17.698], [1.63, 9.57, 23.309], [0.79, 3.02, 16.255], [5.948, 0.093, 15.562], [6.879, 2.563, 23.328], [0.069, 7.995, 20.662], [5.468, 0.818, 22.839], [8.463, 1.013, 20.842], [6.729, 2.345, 21.273], [9.471, 4.314, 24.42], [1.849, 8.855, 20.86], [8.323, 9.568, 24.849], [0.259, 4.152, 20.739], [3.486, 7.683, 18.254], [7.99, 4.313, 23.041], [5.178, 3.35, 14.197], [6.879, 6.064, 23.327], [3.066, 9.568, 24.844], [8.325, 6.068, 24.849], [1.63, 2.569, 23.307], [8.453, 7.479, 20.187], [3.635, 8.043, 20.14], [2.752, 1.994, 17.555], [6.453, 2.53, 16.944], [6.882, 9.565, 23.323], [8.658, 0.503, 15.0], [7.0, 9.907, 21.306], [5.509, 2.564, 24.8], [5.463, 4.313, 22.841], [1.629, 6.07, 23.309], [2.745, 7.82, 23.025], [9.369, 4.904, 19.385], [7.993, 7.815, 23.036], [9.469, 7.816, 24.419], [5.264, 4.534, 20.757], [7.006, 0.731, 19.298], [5.465, 7.809, 22.841], [8.324, 2.563, 24.853], [9.471, 0.817, 24.418], [5.51, 6.062, 24.8], [2.648, 2.123, 19.58], [0.213, 4.319, 22.828], [5.401, 0.774, 20.64], [9.382, 9.81, 20.208], [0.266, 8.08, 16.494], [0.266, 2.569, 24.785], [1.546, 9.213, 15.481], [6.947, 5.625, 20.973], [4.212, 4.317, 24.422], [5.508, 9.566, 24.79], [3.548, 4.293, 14.838], [0.508, 7.377, 18.81], [2.747, 0.818, 23.023], [9.471, 2.633, 20.801], [4.212, 7.816, 24.422], [0.909, 6.095, 21.161], [2.092, 5.349, 10.486], [10.043, 3.725, 17.618], [2.743, 4.322, 23.025], [0.265, 6.068, 24.786], [7.305, 9.061, 19.354], [0.218, 0.823, 22.827], [4.213, 0.816, 24.42], [3.465, 0.434, 20.109], [4.415, 2.816, 20.092], [7.996, 0.816, 23.033], [4.766, 6.765, 17.062], [3.066, 2.569, 24.836], [3.066, 6.071, 24.841], [0.999, 3.426, 18.953], [4.117, 6.096, 20.554], [5.274, 9.158, 19.857], [2.813, 2.386, 15.102], [3.979, 5.979, 13.535], [8.093, 4.473, 17.271], [1.72, 2.759, 21.236], [10.318, 7.002, 17.487], [6.309, 4.36, 18.841], [0.195, 5.603, 17.011], [4.934, 9.544, 15.127], [1.967, 7.139, 12.29], [4.938, 9.293, 13.575], [7.79, 5.974, 19.214], [1.263, 0.599, 16.179], [1.79, 5.17, 13.993], [2.372, 7.606, 14.589], [5.271, 8.168, 15.752], [0.33, 9.624, 14.072], [1.508, 6.627, 10.856], [3.51, 9.913, 15.516], [5.836, 4.97, 16.486], [8.998, 1.907, 17.397], [1.915, 1.974, 16.265], [3.445, 5.468, 16.376], [2.528, 6.455, 13.607], [7.696, 0.835, 16.601], [6.632, 3.994, 17.313]]}, "structure_after_r2SCAN": {"cell_angstrom": [10.5, 10.5, 30.0], "elements": "O Si Si O O Si Si O O Si O O O O O O Si Si O O O O O Si O O O O O Si O O Si Si Si O O O O O Si O Si O O Si O Si O O O O O O Si Si Si O Si O Si O O O O O Si Si Si O O O O O O O Hf O O Hf Hf O Hf O Hf O O Hf O O O Hf O O Hf O Hf O O Hf O O O O Hf O O O Hf Hf O O O Hf O Hf O Hf O O O Hf O Hf O Hf O O O Hf O O Hf O O Hf O Hf O O O Hf O O O O O O O O O P O O P O O Ta O O O O O P O O O P O P Ta P", "tags": "0111011010010010000011001111000001011000110100110100011000110100110110001221211212112121121222211112112222122112222121112112211212111221221121221111111111111111111111111111", "positions_angstrom": [[3.617, 1.126, 7.281], [10.432, 1.779, 11.479], [7.564, 2.229, 10.918], [7.904, 0.902, 10.038], [2.63, 7.328, 5.454], [6.856, 5.811, 11.551], [3.097, 1.729, 11.369], [6.095, 4.151, 5.691], [7.125, 7.116, 12.491], [1.507, 3.139, 6.077], [9.418, 0.23, 5.908], [1.822, 7.919, 9.965], [2.141, 4.634, 5.838], [0.182, 6.115, 5.9], [6.429, 2.991, 9.997], [10.441, 2.784, 5.744], [6.279, 2.517, 5.881], [1.749, 6.162, 6.23], [7.219, 9.412, 6.76], [8.988, 1.961, 7.831], [3.866, 0.351, 11.885], [9.1, 2.798, 11.275], [2.459, 2.173, 5.18], [8.832, 9.543, 6.86], [6.351, 4.533, 12.332], [4.378, 8.455, 10.949], [8.339, 8.089, 10.412], [8.749, 9.116, 12.854], [9.32, 8.074, 6.464], [2.61, 7.685, 8.55], [4.846, 8.746, 6.221], [6.202, 2.205, 7.48], [6.778, 5.261, 6.682], [7.67, 8.523, 11.857], [9.443, 6.507, 6.836], [-0.006, 1.075, 10.004], [6.677, 2.01, 12.276], [1.699, 2.822, 7.672], [9.465, 6.393, 8.467], [7.808, 2.2, 5.43], [9.581, 10.189, 13.708], [5.749, 6.248, 10.481], [3.26, 8.761, 5.997], [10.44, 6.699, 10.935], [5.09, 1.649, 5.165], [9.194, 1.832, 6.206], [3.003, 1.596, 9.764], [4.862, 9.571, 12.031], [9.324, 9.931, 8.359], [8.193, 5.501, 10.67], [3.969, 6.852, 8.863], [2.619, 8.9, 7.475], [6.53, 4.688, 8.181], [9.921, 0.93, 12.748], [5.561, 3.156, 12.66], [3.077, 2.262, 8.308], [6.088, 8.315, 7.127], [6.265, 6.781, 6.637], [9.088, 6.679, 10.022], [1.538, 2.058, 11.829], [3.602, 1.123, 5.65], [4.093, 2.916, 11.893], [8.343, 5.433, 6.337], [1.749, 6.509, 7.838], [6.463, 9.617, 11.713], [7.923, 9.182, 17.402], [5.746, 3.326, 8.558], [9.192, 0.874, 9.046], [5.076, 7.512, 9.816], [5.972, 8.356, 8.76], [3.092, 10.142, 5.147], [4.138, 3.494, 8.408], [6.411, 6.558, 18.378], [0.239, 7.244, 22.725], [0.288, 8.995, 24.68], [8.825, 6.553, 17.638], [1.653, 8.993, 23.205], [0.891, 2.644, 16.112], [6.002, -0.391, 15.603], [6.902, 1.986, 23.224], [0.116, 7.431, 20.571], [5.491, 0.241, 22.735], [8.486, 0.457, 20.747], [6.738, 1.773, 21.17], [9.494, 3.737, 24.316], [1.904, 8.281, 20.768], [8.346, 8.991, 24.745], [0.276, 3.568, 20.63], [3.53, 7.111, 18.142], [8.014, 3.736, 22.937], [5.13, 3.241, 14.19], [6.902, 5.487, 23.223], [3.089, 8.991, 24.74], [8.348, 5.49, 24.745], [1.653, 1.992, 23.202], [8.51, 6.931, 20.132], [3.682, 7.449, 20.035], [2.951, 1.793, 17.401], [6.489, 1.994, 16.914], [6.905, 8.988, 23.219], [8.702, 0.166, 15.005], [7.027, 9.357, 21.189], [5.532, 1.986, 24.696], [5.487, 3.736, 22.737], [1.652, 5.493, 23.205], [2.768, 7.243, 22.921], [9.405, 4.35, 19.254], [8.017, 7.238, 22.932], [9.492, 7.239, 24.315], [5.344, 3.948, 20.671], [7.024, 0.174, 19.167], [5.488, 7.232, 22.736], [8.347, 1.986, 24.749], [9.494, 0.24, 24.314], [5.533, 5.485, 24.696], [2.694, 1.609, 19.435], [0.237, 3.742, 22.724], [5.412, 0.212, 20.517], [9.415, 9.264, 20.106], [0.248, 7.664, 16.43], [0.289, 1.992, 24.681], [1.561, 8.867, 15.541], [6.992, 5.098, 20.916], [4.235, 3.74, 24.317], [5.532, 8.989, 24.686], [3.311, 3.911, 14.582], [0.559, 6.867, 18.708], [2.771, 0.241, 22.919], [9.468, 2.093, 20.798], [4.236, 7.239, 24.317], [0.939, 5.519, 21.048], [2.04, 5.335, 10.421], [10.071, 3.255, 17.478], [2.766, 3.745, 22.921], [0.288, 5.49, 24.682], [7.352, 8.501, 19.259], [0.242, 0.246, 22.723], [4.237, 0.239, 24.316], [3.482, -0.092, 19.917], [4.453, 2.27, 19.988], [8.019, 0.239, 22.929], [4.779, 6.245, 16.911], [3.09, 1.992, 24.732], [3.09, 5.494, 24.737], [0.961, 2.817, 18.833], [4.197, 5.508, 20.42], [5.291, 8.6, 19.766], [2.82, 1.89, 14.91], [3.866, 5.675, 13.345], [8.103, 3.975, 17.076], [1.764, 2.202, 21.114], [10.337, 6.532, 17.392], [6.516, 3.729, 18.863], [0.224, 5.154, 16.874], [4.936, 9.121, 15.165], [1.947, 7.083, 12.26], [4.787, 9.083, 13.6], [7.834, 5.452, 19.151], [1.373, 0.229, 16.342], [1.621, 4.999, 13.799], [2.396, 7.319, 14.572], [5.303, 7.682, 15.617], [0.465, 9.465, 14.096], [1.478, 6.615, 10.82], [3.561, 9.458, 15.721], [5.73, 4.41, 16.651], [9.058, 1.426, 17.415], [2.03, 1.605, 16.189], [3.411, 5.051, 16.102], [2.465, 6.239, 13.503], [7.742, 0.343, 16.642], [6.679, 3.448, 17.304]]}, "run_times": ["melt and quench of 2 cells with the learned potential PET-MAD, 64 runs (172 atoms): 2,113 to 5,304 s each on 4 vCPUs (AMD EPYC, Intel Xeon).", "r²SCAN relaxation, 128 runs (172 atoms): 117 to 1,075 s each on 16 vCPUs (AMD EPYC, Intel Xeon).", "HSE06 single point, 4 runs (172 atoms): 440 to 732 s each on 16 vCPUs (AMD EPYC, Intel Xeon)."]}